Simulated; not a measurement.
{"step": "Ru(dmbd)* + O* → Ru* + CH3C(CH2)C(CH2)(CH3)O*", "abbreviations": {"dmbd": "2,3-dimethylbutadiene, C6H10"}, "face": "Ru(0001)", "about": "Part of a network of reactions for the thermal atomic layer deposition of Ru on itself. The slab was cut from the crystal at rev-vdW-DF2's lattice (a = 2.711, c = 4.276 Å), and is 6.4 Å thick, with its lowest 50% of atoms held. In rev-vdW-DF2's tests of this slab with Cl, CO and an adatom, a finer k-mesh than the energies' moved an energy of adsorption by up to 0.01 eV (0.5%), a wider cell (where the site was the same) by 0.01 eV (0.6%), and more held layers by 0.07 eV (3.3%), where the percentages are of those energies' mean size.", "method": "Plane-wave PAW DFT in our DFT code. rev-vdW-DF2 made the structures and vibrations, from starts that learned potentials proposed, and r²SCAN+rVV10, optB88-vdW and RPBE are single points on those structures. optB88-vdW is close kin to rev-vdW-DF2, so their agreement shows little, and RPBE has no dispersion, so it binds large fragments too weakly. A star marks what is adsorbed. Each fragment is alone in its cell on a clean face, where a film that grows is crowded and rough. Energies are electronic, with no zero-point energy unless they say so. The slab is Ru64, with its lowest 32 atoms held, in a cell of 1.02 nm² by 25 Å, with a dipole correction. Its k-mesh is 2×2 shifted for structures and 3×3 shifted for energies, which are extrapolated from a Gaussian smearing of 0.2 eV. Each energy had a search for lower electronic states. rev-vdW-DF2's also tested for a magnet, and the other methods have spin only where it found one. Wavenumbers are with the slab held still, so by the reduced mass the stretch of a bond to one of its atoms is too low, by up to about half where that atom is much the lighter. Reactants and products are each at their lowest found, and apart, from runs that aren't among those timed here. Atoms count as bonded within 1.22 times the sum of their covalent radii plus 0.1 Å, and hollows of different stacking aren't told apart.", "search": "The learned potential PET-MAD began 32 scans, and refined the lowest, which it also tried at 24 other places. Another learned potential climbed from 32 copies of the lowest tops. DFT tried 2 of the lowest paths, and a lower one may exist. Moves between sites and conformers are taken to be faster than the step. One calculator jumped between all these structures, which is the likely cause of any warning on its trajectory's energy.", "known_errors": ["Against 15 barriers of small molecules on Ru, Rh, Ir and NiAl, derived from measurements (three are those of functionals that match molecular beams, one of them RPBE), the mean absolute error was 0.41 eV (46% of the mean size) in rev-vdW-DF2, 0.50 (55%) in r²SCAN+rVV10, 0.35 (39%) in optB88-vdW and 0.16 (18%) in RPBE. On average rev-vdW-DF2 put the 7 from the gas 0.56 eV (77%) too low, the 5 splittings on the surface 0.29 eV (31%) too low and the 3 recombinations 0.28 eV (22%) too high. In rev-vdW-DF2, 29 differences between them of over 0.2 eV (0.87 on average) were 58% off, and 86% had the right sign. So rev-vdW-DF2 missed our pass mark (0.2 eV and 25%, with differences under 50% off and 85% right in sign). RPBE met it. Trends between faces are barely tested. No measured case had a halogen, a precursor or a large ligand, or was on Mo or a silicide.", "In all 26 whole reactions that were checked against tabulated enthalpies (of metal halides, carbonyls and RuO₄), all four methods put the way from the gaseous precursor to the film too far uphill, by a mean 1.6 to 1.9 eV a molecule (47% to 57% of the mean size). Their spread doesn't show this error, and how it's shared among the steps is unknown.", "A random 162 steps were searched again on PET-MAD alone, about three times as hard and from another seed. In rev-vdW-DF2 its top was over 0.1 eV lower (about 14% of a typical barrier) in 24, and that much higher in 11. Only 10 of the lower ones were converged saddles that lead to the products, and those were at most 0.5 eV lower.", "As a test of the program alone, VASP made r²SCAN+rVV10 single points on the same structures for 1099 steps of smaller fragments without spin. Its barriers differed from our DFT code's by a mean 0.004 eV (0.6% of their mean size), and by at most 0.03."], "outcome": "The top is a saddle that was converged on DFT's forces, with a negative curvature along its mode. DFT relaxations from its two sides gave the structures before and after it. Those could stop at 0.05 eV/Å, so either may be a shelf and no true minimum. It's the highest point of a path of several stages, not all of which DFT followed.", "top_above_the_reactants_eV": {"rev-vdW-DF2": 2.61, "r²SCAN+rVV10": 2.73, "optB88-vdW": 2.7, "RPBE": 3.24, "range": "0.63 eV, 22% of their mean size (0.12 eV without RPBE)"}, "reaction_energy_eV": {"rev-vdW-DF2": 1.17, "r²SCAN+rVV10": 1.22, "optB88-vdW": 1.3, "RPBE": 1.79, "range": "0.62 eV, 45% of their mean size (0.13 eV without RPBE)", "signs": "agree"}, "rates": {"about": "By transition-state theory, at kT/h over the highest in free energy of the top and the two sides, with no tunnelling, diffusion or count of equivalent paths. Where two fragments meet, a constant is per site, and is to be multiplied by both coverages. The adsorbate's atoms vibrate harmonically on a rigid slab, with imaginary modes and those under 50 cm⁻¹ raised to that, which understates the entropy of what is loosely bound.", "°C": [200, 300, 400], "forward": {"rev-vdW-DF2_zero_point_change_to_the_top_eV": -0.11, "rev-vdW-DF2_prefactor_over_the_top_at_300_°C_per_s": "2.4e+11", "log10_rate_constant_per_s": {"rev-vdW-DF2": [-15.3, -10.6, -7.3], "r²SCAN+rVV10": [-16.5, -11.7, -8.2], "optB88-vdW": [-16.3, -11.4, -8.0], "RPBE": [-22.0, -16.2, -12.1], "range": [6.7, 5.6, 4.8], "range_without_RPBE": [1.2, 1.1, 0.9]}}, "backward": {"rev-vdW-DF2_zero_point_change_to_the_top_eV": -0.06, "rev-vdW-DF2_prefactor_over_the_top_at_300_°C_per_s": "1.1e+13", "log10_rate_constant_per_s": {"rev-vdW-DF2": [-1.7, 0.9, 2.8], "r²SCAN+rVV10": [-2.5, 0.3, 2.2], "optB88-vdW": [-1.4, 1.2, 3.0], "RPBE": [-1.9, 0.8, 2.6], "range": [1.1, 0.9, 0.8], "range_without_RPBE": [1.1, 0.9, 0.8]}}}, "in_rev-vdW-DF2": {"apart": {"Ru(dmbd)*": "Ru to 3 Ru", "O*": "O to 3 Ru", "Ru*": "Ru to 3 Ru", "CH3C(CH2)C(CH2)(CH3)O*": "C to 2 Ru; C to 1 Ru (×2); O to 1 Ru"}, "along_the_path": {"before": {"eV_against_the_top_on_the_structures_mesh": -2.47, "parting_Ru1–C5_Å": 2.18, "forming_C10–O18_Å": 4.26, "bonded": "Ru to 3 Ru; C to 3 Ru; O to 3 Ru"}, "top": {"eV_against_the_top_on_the_structures_mesh": 0.0, "parting_Ru1–C5_Å": 2.12, "forming_C10–O18_Å": 1.83, "bonded": "Ru to 3 Ru; C to 1 Ru (×2); O to 3 Ru"}, "after": {"eV_against_the_top_on_the_structures_mesh": -0.2, "parting_Ru1–C5_Å": 2.12, "forming_C10–O18_Å": 1.48, "bonded": "Ru to 3 Ru; C to 1 Ru (×2); O to 2 Ru"}}, "at_the_top": {"bonds_to_the_slab_Å": {"Ru1–Ru(s)": [2.28, 2.49, 2.69], "C2–Ru(s)": [2.21], "C11–Ru(s)": [2.21], "O18–Ru(s)": [2.03, 2.07, 2.21]}, "own_bonds_Å": {"Ru1–C5": 2.12, "C2–C5": 1.48, "Ru1–C6": 2.4, "C5–C6": 1.52, "Ru1–H7": 1.96, "C6–H7": 1.17, "C5–C10": 1.53, "C10–C11": 1.47, "C10–C14": 1.51}, "bader_charge_e": -0.89, "bader_charges_e": {"Ru1": 0.12, "C2": -0.17, "C5": -0.11, "C6": -0.04, "C10": 0.16, "C11": -0.18, "C14": 0.04, "O18": -0.86}, "work_function_eV": {"clean": 5.3, "with_it": 3.84}, "d_band_centre_of_the_bonded_atoms_when_clean_eV": -1.46, "largest_move_of_a_slab_atom_Å": 0.21, "wavenumbers_cm-1": "393i 78 79 124 145 166 171 192 205 236 264 284 292 315 353 403 421 446 483 533 584 639 656 695 865 924 926 937 966 986 1006 1027 1118 1162 1194 1236 1326 1348 1375 1381 1397 1420 1429 1511 2279 2876 2918 2931 2968 2983 2996 2997 3029 3038", "structure_Å": "Ru1 0.00 0.00 1.86; C2 -0.37 -2.68 2.29; H3 -1.35 -2.50 2.74; H4 -0.13 -3.76 2.35; C5 0.68 -1.77 2.79; C6 0.43 -0.92 4.03; H7 0.04 0.15 3.81; H8 1.34 -0.72 4.61; H9 -0.36 -1.34 4.68; C10 2.13 -2.27 2.72; C11 3.13 -1.34 2.20; H12 2.89 -0.28 2.38; H13 4.16 -1.58 2.48; C14 2.52 -3.20 3.85; H15 1.78 -4.00 3.98; H16 3.50 -3.64 3.65; H17 2.59 -2.62 4.79; O18 2.33 -3.54 1.41; Ru(s) -1.67 0.31 0.05; Ru(s) -0.31 -2.06 0.17; Ru(s) 1.26 0.41 0.01; Ru(s) 2.56 -1.91 0.14; Ru(s) 1.11 -4.35 0.00; Ru(s) 3.86 -4.36 0.06"}}, "run_times": ["a search for a fragment's poses with the learned potential PET-MAD (81 atoms): 263 s on 16 vCPUs (AMD EPYC).", "a search for a step's saddles with the learned potential PET-MAD (82 atoms): 2,103 s on 16 vCPUs (AMD EPYC).", "rev-vdW-DF2 search for a saddle and its ends in our DFT code, with the learned potential PET-MAD choosing the steps (82 atoms): 1,896 s on 16 vCPUs (AMD EPYC).", "rev-vdW-DF2 relaxation of a slab in our DFT code (64 atoms): 29 s on 16 vCPUs (AMD EPYC).", "rev-vdW-DF2 single point on a slab in our DFT code, with a search for lower electronic states, 3 runs (64 to 82 atoms): 18 to 358 s each on 16 vCPUs (AMD EPYC).", "r²SCAN+rVV10 single point on a slab in our DFT code, with a search for lower electronic states, 2 runs (64 to 82 atoms): 115 to 232 s each on 16 vCPUs (AMD EPYC).", "optB88-vdW single point on a slab in our DFT code, with a search for lower electronic states, 2 runs (64 to 82 atoms): 35 to 71 s each on 16 vCPUs (AMD EPYC).", "RPBE single point on a slab in our DFT code, with a search for lower electronic states, 2 runs (64 to 82 atoms): 31 to 59 s each on 16 vCPUs (AMD EPYC).", "searches for saddles and their ends with a learned potential, and not DFT (82 atoms): 10 s on one shared H100.", "rev-vdW-DF2 force constants of an adsorbate by finite differences in our DFT code, 3 runs (82 atoms): 718 to 824 s each on 16 vCPUs (AMD EPYC)."]}